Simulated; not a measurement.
{"formula": "NiNbO4", "space_group": "C2/m", "property": "magnetic ground state among collinear orders", "method": {"name": "r²SCAN+U (U = 2.4 eV on Ni)", "program": "dft", "known_error": "On oxides and halides with a U in our tests, it told rightly whether a magnet has a net moment or is an antiferromagnet in 158 of 184, missed measured ordered moments by 0.3 μB on average, and gave an order to 10 of 11 that really have none. Its competing phases and elements may have used one too. Put on one zero, their energies agreed within 0.13 meV per atom in nine of ten, but about one magnetic run in fifty ended in another state."}, "notes": ["The moments are spins alone, and a site's is that within a sphere whose radius is about 0.4 of its atom's shortest bond.", "A label such as O2 counts that element's sites, in the structure's order.", "The polarisation is averaged over about 0.1 eV."], "caution": "Some of these results are doubtful; see the notes after them.", "values": {"magnetic_order": "ferromagnetic", "kind_of_order_is_decided_in_this_method": true, "net_moment_μB_per_formula_unit": 1.0, "magnetisation_T": 0.16, "site_moments_μB": {"Ni": 1.12, "O2": -0.04, "O3": -0.15}, "spin_polarisation_at_fermi_level_percent": 100, "whole_band_gap_of_the_insulating_spin_eV": 2.82, "list_of_orders": [{"order": "parallel spins", "energy_meV_per_magnetic_atom": 0}, {"order": "spins opposed in none of the Ni–Ni pairs at 2.90 Å, none at 3.82 Å, all at 5.09 Å and none at 5.45 Å", "energy_meV_per_magnetic_atom": 9.4}, {"order": "spins opposed in none of the Ni–Ni pairs at 2.90 Å, none at 3.82 Å, none at 5.09 Å and all at 5.45 Å", "energy_meV_per_magnetic_atom": 13.0}, {"order": "spins opposed in none of the Ni–Ni pairs at 2.90 Å, none at 3.82 Å, all at 5.09 Å and all at 5.45 Å", "energy_meV_per_magnetic_atom": 13.9}, {"order": "spins opposed in half of the Ni–Ni pairs at 2.90 Å, all at 3.82 Å, half at 5.09 Å and none at 5.45 Å", "energy_meV_per_magnetic_atom": 44}]}, "structure": {"cell": {"a": 12.49, "b": 3.823, "c": 6.468, "beta": 108.92}, "sites": [["Ni", "4i", 0.2034, 0, 0.3257], ["Nb", "4i", 0.1037, 0, 0.7317], ["O", "4i", 0.0534, 0, 0.3634], ["O", "4i", 0.1425, 0, 0.0244], ["O", "4i", 0.2617, 0, 0.6369], ["O", "4i", 0.3619, 0, 0.2992]], "relaxed_in": "r²SCAN+U (U = 2.4 eV on Ni)", "starting_structure": "a calculated one from the Alexandria database"}, "ground_state": {"method": "r²SCAN+U", "program": "dft", "energy_above_hull_meV_per_atom": 105}, "notes_on_the_results": {"notes": ["By their coarse meshes of k-points, the list's energies can be several meV off.", "The pairs that O bridges at over 140° are Ni–O–Ni at 3.82 Å (155°).", "This is the lowest state found from 13 collinear starts. The list's distances and energies, per Ni, are from rougher runs with fewer k-points, on the structure relaxed from parallel spins. The list leaves out further states, from +30 up.", "The electrons with a U may settle in several states, and this is the lowest that a search found in this cell.", "It is a half-metal, with its gap in the minority spin.", "The crystal comes out as a metal with its U, which suits insulators: a U favours moments, and an order of charges or orbitals that would open a gap can be missed."]}}